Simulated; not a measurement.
{"formula": "Y5P4Se", "space_group": "C2/m", "property": "relaxed structure and formation energy", "method": {"name": "r²SCAN", "program": "dft", "known_error": "On compounds other than oxides and halides in our tests, it missed measured formation enthalpies by 0.06 eV per atom and volumes by 1.6% on average. Its competing phases and elements may have used any of our builds. Put on one zero, their energies agreed within 0.13 meV per atom in nine of ten, but about one magnetic run in fifty ended in another state."}, "notes": ["A learned potential took the relaxation's first steps, and DFT finished it. No distortion of lower symmetry was looked for, except any that an order of spins or orbitals brings, so the crystal may be unstable against one.", "The hull is built from a list of measured and predicted phases of these elements, in the same method. Most of those were relaxed by a learned potential and then loosely by DFT, which in a few left the potential's cell as it was.", "In our tests the cohesive energies of 22 transition metals missed by 0.4 eV per atom on average, and a compound carries its elements' errors in proportion.", "The states at the Fermi level are averaged over about 0.1 eV.", "A label such as Y1 counts that element's sites, in the structure's order.", "The formation energy is relative to hcp Y (ferromagnetic in r²SCAN, unlike the real metal; the moments lower that metal by about 40 meV per Y atom), black P (measured enthalpies usually start from red P or else from white P, which lies higher) and trigonal Se."], "structure": {"cell": {"a": 13.358, "b": 4.027, "c": 9.868, "beta": 119.52}, "sites": [["Y", "2a", 0, 0, 0], ["Y", "4i", 0.2039, 0, 0.8089], ["Y", "4i", 0.3945, 0, 0.6067], ["P", "4i", 0.2024, 0, 0.3001], ["P", "4i", 0.4018, 0, 0.103], ["Se", "2c", 0, 0, 0.5]], "relaxed_in": "r²SCAN", "before_relaxation": {"source": "a guess, made by putting other elements into another crystal's structure, and relaxing or resizing it with learned potentials", "space_group": "C2/m", "cell": {"a": 13.417, "b": 4.031, "c": 9.892, "beta": 119.58}, "sites": [["Y", "2a", 0, 0, 0], ["Y", "4i", 0.2046, 0, 0.809], ["Y", "4i", 0.3943, 0, 0.6067], ["P", "4i", 0.2026, 0, 0.3003], ["P", "4i", 0.402, 0, 0.1035], ["Se", "2c", 0, 0, 0.5]]}}, "values": {"formation_energy_eV_per_atom": -1.971, "energy_above_hull_meV_per_atom": 0, "cohesive_energy_eV_per_atom": 5.64, "band_gap_eV": 0.0, "states_at_fermi_level_per_eV_per_atom": 0.18, "unenhanced_sommerfeld_coefficient_mJ_per_K2_per_mol_of_atoms": 0.43, "density_g_per_cm3": 4.66, "volume_Å3_per_atom": 23.09, "magnetic_order": "none", "dimensions_of_bonding": 3, "is_polar": false, "nearest_neighbours_Å": {"Y–P": 2.78, "Y–Se": 2.92}, "neighbours": {"Y1": "6 P (4 at 2.85 and 2 at 2.86 Å) [YP₆ octahedron]", "Y2": "5 P (1 at 2.80, 2 at 2.83 and 2 at 2.85 Å) and 1 Se at 2.92 Å [YP₅Se octahedron]", "Y3": "4 P (2 at 2.78, 1 at 2.82 and 1 at 2.84 Å) and 2 Se at 2.93 Å [YP₄Se₂ octahedron, angles 87 to 93°]", "P1": "6 Y at 2.78 to 2.86 Å", "P2": "6 Y at 2.80 to 2.85 Å", "Se": "6 Y (2 at 2.92 and 4 at 2.93 Å)"}, "shortest_distances_of_other_pairs_Å": {"Y–Y": 3.9}, "lowest_mixture_of_other_formulas": [{"formula": "Y6P5Se", "space_group": "C2/m", "share_of_atoms": 0.8, "formation_energy_eV_per_atom": -1.962, "structure_is_from": "Alexandria"}, {"formula": "Y3P2Se", "space_group": "P-3m1", "share_of_atoms": 0.2, "formation_energy_eV_per_atom": -2.01, "structure_is_from": "OQMD"}], "energy_above_that_mixture_meV_per_atom": 0}, "notes_on_the_results": {"notes": ["Through its 6 P, Y1 shares edges with 12 Y, and corners with 6 Y (Y–P–Y 176 to 177°). Through its 5 P and 1 Se, Y2 shares edges with 12 Y, and corners with 6 Y (Y–P/Se–Y 177 to 180°). Through its 4 P and 2 Se, Y3 shares edges with 12 Y, and corners with 6 Y (Y–P/Se–Y 176 to 180°).", "An estimate puts this formula's other structure higher. It rests on a stored DFT result in the DFT code's r²SCAN+rVV10, shifted by a fit to the scale of the DFT code's r²SCAN. Only the shift depends on a structure that a learned potential relaxed. The nearest is in space group Immm, and is estimated to lie about 5 meV per atom higher.", "The relaxed crystal is itself among the listed phases, one built by analogy with a form of Y₅SeS₄.", "No lower state came from starting with parallel spins."]}, "run_times": {"relaxation_and_ground_state": ["The learned potential PET-MAD, first guess at the structure, which DFT may not use (10 atoms): 11 s on 4 vCPUs (AMD EPYC).", "r²SCAN single point, 2 runs (10 atoms): 10 s (144 k-points, light settings) and 12 s (48 k-points, spin-polarised) on 4 vCPUs (AMD EPYC).", "r²SCAN single point, 3 runs (10 atoms): from 6 s (144 k-points, spin-polarised, light settings) to 10 s (400 k-points) on 16 vCPUs (AMD EPYC), summing to 24 s.", "r²SCAN relaxation (10 atoms, 189 k-points, 4 steps): 12 s on 16 vCPUs (AMD EPYC).", "r²SCAN single point with band energies (10 atoms, 200 k-points, bands at 283 k-points): 14 s on 16 vCPUs (AMD EPYC).", "Together these used 16 vCPU-minutes."]}}